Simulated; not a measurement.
{"formula": "SmCuW2O8", "space_group": "P-1", "property": "refractive index and optical absorption", "method": {"name": "r²SCAN by independent particles, moved to HSE06's gap, without excitons, local fields, phonons or spin–orbit coupling", "program": "our DFT code"}, "notes": ["If p, d or f levels of W form a band edge, spin–orbit coupling mixes them, which can brighten a weak or forbidden transition, though not one that parity forbids, and can shrink the spread between polarisations. The 4f electrons of Sm are held in the core, so every transition from or to them is missing, and the real crystal can absorb light below these onsets.", "The onsets share the error of HSE06's gap. In our tests on 25 oxides of early transition metals to which it gave 2 to 4 eV, HSE06 missed the measured gap, mostly an edge of absorption, by 0.4 eV on average, and was usually too wide.", "Coordinates of k are in the reciprocal axes of the conventional cell.", "The remaining notes are on the crystal's structure and ground state.", "Sm is calculated as trivalent, with its 4f electrons held in the core, so their moment and levels are left out. Its PAW file is pslibrary's, regenerated with an added f projector that was set by agreement with VASP.", "r²SCAN binds monovalent Cu in oxides too weakly against divalent Cu and the metal, by about 0.1 eV for each Cu atom in our test against measurement. So it makes Cu₂O unstable against CuO and Cu, though the real one is stable. Sm's empty 4f level may really lie below the conduction band, and narrow the gap.", "r²SCAN puts Cu's and Ag's filled d levels too high, so such a compound's gap is typically 0.8 to 1.5 eV too narrow, and can close.", "The ground state's values with spin–orbit coupling are our DFT code's without it, plus the changes that VASP finds in r²SCAN, since our DFT code can't add it with our PAW files that hold 4f electrons in the core."], "caution": "Some of these results are doubtful; see the notes after them.", "structure": {"cell": {"a": 7.164, "b": 7.343, "c": 7.465, "alpha": 115.18, "beta": 115.29, "gamma": 91.39}, "sites": [["Sm", "2i", 0.1775, 0.2827, 0.4528], ["Cu", "2i", 0.2258, 0.6869, -0.0324], ["W", "2i", 0.2714, 0.3006, 0.0327], ["W", "2i", 0.3526, 0.8965, 0.6998], ["O", "2i", 0.0565, 0.3118, 0.1004], ["O", "2i", 0.1446, 0.9909, 0.8019], ["O", "2i", 0.1771, 0.6393, 0.5521], ["O", "2i", 0.1918, 0.3638, 0.8074], ["O", "2i", 0.2851, 0.9864, 0.5033], ["O", "2i", 0.39, 0.1722, 0.263], ["O", "2i", 0.4672, 0.5352, 0.2639], ["O", "2i", 0.4832, 0.8269, 0.0138]], "relaxed_in": "r²SCAN", "starting_structure": "a measured one from the Crystallography Open Database"}, "values": {"refractive_index_at_long_wavelengths": 2.22, "electronic_permittivity": 4.92, "refractive_index_at_589_nm": 2.35, "refractive_index_at_589_nm_by_polarisation": {"nearly perpendicular to the ab plane": 2.19, "at 17° from b": 2.36, "at 20° from a": 2.48}, "birefringence_at_long_wavelengths": 0.203, "birefringence_at_589_nm": 0.286, "abbe_number": null, "onset_of_direct_absorption_at_1_per_μm_eV": 2.72, "onset_above_band_gap_eV": 0.11, "onset_of_direct_absorption_at_10_per_μm_eV": 2.8, "direct_absorption_at_589_nm_per_μm": 0, "efficiency_of_an_ideal_solar_cell_0.5_μm_thick_by_direct_absorption_percent": 8.3}, "ground_state": {"method": "r²SCAN", "program": "our DFT code", "energy_above_hull_meV_per_atom": 20, "magnetic_order_without_4f_moments": "none"}, "notes_on_the_results": {"notes": ["Every transition is moved up by 1.17 eV, which makes the least direct gap 2.62 eV, as in HSE06. The band gap in HSE06 is 2.60 eV, and without phonons nothing is absorbed between the two.", "The transition across r²SCAN's least direct gap, at the zone-boundary point k = (0, 0.5, −0.5), is forbidden or nearly so: its Kane energy 2|p|²/m is under 0.01 eV. No transition at that point up to 3.0 eV higher has a mean Kane energy of 1 eV.", "Some polarisation reaches 1 per μm at 2.70 eV, and at 2.83 eV all of them do, a spread of 0.13 eV. The first polarisation lies at 12° from b and the last nearly perpendicular to the ab plane, 86° apart.", "Up to 10 eV, the mean ε₂, smoothed, has peaks of 1.3 at 2.9 eV, 3.3 at 4.1 eV and 7.1 at 6.9 eV.", "The mean index rises by 0.1665 from 656 to 486 nm, for an Abbe number of 8.1, which doesn't count, since the crystal absorbs at or near those wavelengths.", "Sunlight (AM1.5G) offers 5.0 mA/cm² above the band gap of 2.60 eV, of which a film 500 nm thick on a mirror, with no reflection at its front, absorbs 4.0. With only the radiative loss of a perfect absorber with that gap, a film's efficiency would be 8.3%.", "Spin–orbit coupling, which is left out, narrows the least direct gap by an estimated 0.06 eV, and may move the onsets by as much."], "on_the_method": {"known_error": "We have no test with 4f electrons held in the core, and in our tests on 54 other crystals with direct gaps over 1.2 eV, it missed the refractive index measured below the gap by 3% on average."}}, "run_times": {"this_property": ["Our DFT code, HSE06 single point with band energies (24 atoms, 48 k-points, bands at 5 k-points): 3.8 min on 32 vCPUs (AMD EPYC).", "Our DFT code, r²SCAN single point with independent-particle optics, 2 runs (24 atoms, 4×4×4 k-mesh): 25 s (1 k-point for the optics, 61 empty bands) and 5.8 min (99 empty bands) on 16 vCPUs (AMD EPYC).", "Together these used 3.7 vCPU-hours."]}}